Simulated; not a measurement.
{"formula": "CsV2Br6", "space_group": "C2/m", "property": "relaxed structure and formation energy", "method": {"name": "r²SCAN+U+rVV10 (U = 1 eV on V)", "program": "dft", "known_error": "On oxides and halides with a U in our tests, it missed measured formation enthalpies by 0.03 eV per atom and volumes by 2% on average. Its competing phases and elements may have used any of our builds. Put on one zero, their energies agreed within 0.13 meV per atom in nine of ten, but about one magnetic run in fifty ended in another state."}, "notes": ["A learned potential took the relaxation's first steps, and DFT finished it. No distortion of lower symmetry was looked for, except any that an order of spins or orbitals brings, so the crystal may be unstable against one.", "The hull is built from a list of measured and predicted phases of these elements, in the same method. Most of those were relaxed by a learned potential and then loosely by DFT, which in a few left the potential's cell as it was.", "The energies of the metals with a U, and of O₂, F₂ and Cl₂, each have a shift that is fitted to measured formation enthalpies.", "A label such as Br1 counts that element's sites, in the structure's order.", "The formation energy is relative to bcc Cs, V's fitted energy and solid Br₂.", "Our list of phases has no other structure of this formula, so none was compared.", "r²SCAN+U+rVV10 can choose the wrong magnetic order, or give one to a crystal that really has none.", "With a U, an order of the d orbitals can distort a crystal far more than it really does."], "caution": "Some of these results are doubtful; see the notes after them.", "values": {"formation_energy_eV_per_atom": -1.307, "energy_above_hull_meV_per_atom": 59, "band_gap_eV": 0.0, "states_at_fermi_level_per_eV_per_atom": 0.41, "unenhanced_sommerfeld_coefficient_mJ_per_K2_per_mol_of_atoms": 0.97, "density_g_per_cm3": 3.78, "volume_Å3_per_atom": 34.84, "magnetic_order": "ferromagnetic", "kind_of_order_is_decided_in_this_method": false, "net_moment_μB_per_formula_unit": 5.0, "dimensions_of_bonding": 3, "is_polar": false, "nearest_neighbours_Å": {"V–Br": 2.58, "Cs–Br": 3.56}, "neighbours": {"Cs": "6 Br at 3.56 Å", "V": "6 Br (2 at 2.58 and 4 at 2.59 Å) [VBr₆ octahedron, angles 83 to 96°]", "Br1": "2 V at 2.59 Å (97° apart) and 1 Cs at 3.56 Å", "Br2": "2 V at 2.58 and 2.59 Å (96° apart) and 1 Cs at 3.56 Å"}, "shortest_distances_of_other_pairs_Å": {"V–V": 3.84}, "lowest_mixture_of_other_formulas": [{"formula": "CsV4Br11", "space_group": "Pmma", "share_of_atoms": 0.667, "formation_energy_eV_per_atom": -1.258, "structure_is_by_analogy": true}, {"formula": "Cs3V2Br9", "space_group": "P6_3/mmc", "share_of_atoms": 0.194, "formation_energy_eV_per_atom": -1.555, "structure_is_by_analogy": true}, {"formula": "CsVBr3", "space_group": "P6_3/mmc", "share_of_atoms": 0.139, "formation_energy_eV_per_atom": -1.617, "structure_is_from": "the Materials Project"}], "energy_above_that_mixture_meV_per_atom": 59}, "structure": {"cell": {"a": 6.662, "b": 11.561, "c": 8.143, "beta": 90.34}, "sites": [["Cs", "2a", 0, 0, 0], ["V", "4h", 0, 0.3329, 0.5], ["Br", "4i", 0.371, 0, 0.316], ["Br", "8j", 0.1815, 0.1815, 0.6807]], "relaxed_in": "r²SCAN+U+rVV10 (U = 1 eV on V)", "before_relaxation": {"source": "a calculated one from the Alexandria database", "space_group": "P-31m", "cell": {"a": 6.785, "c": 8.21}, "sites": [["Cs", "1a", 0, 0, 0], ["V", "2d", "1/3", "2/3", 0.5], ["Br", "6k", 0.3742, 0, 0.3204]]}}, "notes_on_the_results": {"notes": ["The states at the Fermi level are averaged over about 0.1 eV. Its bands overlap so little that this average may be what gives it most of them, so they and the Sommerfeld coefficient are only rough.", "The crystal's structure is within 0.1 Å of space group P-31m.", "The crystal's relaxation began in space group P-31m with 9 atoms in the primitive cell, and didn't keep that symmetry.", "Through its 6 Br, V shares edges with 3 V. That count leaves out Cs.", "The magnetic order is undecided, since the lowest states are too close to rank with confidence.", "Occupations of the d shells' natural orbitals, out of 1 for each spin, with U = 1 eV on V: V, majority 0.99 × 2, 0.60, 0.24 × 2 and minority 0.18, 0.17, 0.05, 0.04 × 2.", "The electrons with a U may settle in several states, and this is the lowest that a search found in this cell. The orbitals with a U have less symmetry than the starting structure, and the atoms were free to follow.", "Any gap is under 0.05 eV, as the valence and conduction bands touch or nearly do.", "The crystal comes out as a metal with its U, which suits insulators: a U favours moments, and an order of charges or orbitals that would open a gap can be missed."]}, "run_times": {"relaxation_and_ground_state": ["The learned potential PET-OMat, first guess at the structure, which DFT may not use (9 atoms): 9 s on 4 vCPUs (Intel Xeon).", "r²SCAN+U+rVV10 single point, 3 runs (9 atoms, spin-polarised): from 64 s to 1.7 min (both of those: 48 k-points) on 4 vCPUs (Intel Xeon), summing to 4.0 min.", "r²SCAN+U+rVV10 search for the lowest filling of the orbitals, 3 runs (9 atoms, 12 k-points, spin-polarised, light settings): 38 s to 6.0 min each on 4 vCPUs (Intel Xeon), summing to 11 min.", "r²SCAN+U+rVV10 single point, 10 runs (9 atoms): from 14 s (60 k-points, light settings) to 2.2 min (48 k-points, spin-polarised) on 4 vCPUs (Intel Xeon), summing to 6.2 min.", "r²SCAN+U+rVV10 single point, 16 runs (spin-polarised, light settings): from 5 s (9 atoms, 96 k-points) to 46 s (36 atoms, 24 k-points) on 16 vCPUs, summing to 4.8 min.", "r²SCAN+U+rVV10 relaxation, 6 runs (spin-polarised): from 15 s (9 atoms, 144 k-points, 3 steps) to 63 s (9 atoms, 150 k-points, 7 steps) on 16 vCPUs, summing to 3.4 min.", "r²SCAN+U+rVV10 single point with band energies, 3 runs (9 atoms, 360 k-points, spin-polarised): from 35 s (bands at 15 k-points) to 69 s (bands at 201 k-points) on 16 vCPUs (Intel Xeon), summing to 2.8 min.", "Together these used 4.4 vCPU-hours."]}}